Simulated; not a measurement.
{"title": "On bare wurtzite ZnO(10-10), one Zn atom takes 2 Cl and then 1 TMEDA", "sort": "ligand addition", "process": "A model of a step in thermal atomic layer etching. Materials and reagents are varied systematically, so this pair needn't be a known or workable etch.", "surface": "bare wurtzite ZnO(10-10). The reacting atom is one of the top Zn atoms, chosen for its low coordination. It starts with 3 O as neighbours.", "notation": "Each energy is that of its equation's right side less the left, so it's negative where energy is released. What isn't in square brackets is a gas. TMEDA is tetramethylethylenediamine.", "series": [{"series": "On oxides, a metal atom takes 2 Cl and then 1 TMEDA", "what_changes": "the surface", "here": "bare wurtzite ZnO(10-10)"}, {"series": "On bare wurtzite ZnO(10-10), one Zn atom takes 2 Cl and then 1 of a neutral base", "what_changes": "the ligand", "here": "TMEDA"}], "method": {"slab": "The slab was cut from the bulk crystal, with 4 bilayers, of which the lowest 2 are held. Its back is bare and relaxed. For this record DFT relaxed all but the 64 held atoms of the slab's 128 (Zn₆₄O₆₄), in a periodic cell of 12.23 by 12.23 Å at 116° (1.34 nm²) that is 30 Å high.", "dft": "Plane-wave PAW DFT in our DFT code, with a cutoff of 570 eV (around which the plane waves fade out), the Γ point alone, Gaussian smearing of 0.02 eV and a dipole correction. Each gas is one molecule in a box, at the same cutoff. Structures were converged on r²SCAN+rVV10's own forces, to 0.03 eV/Å unless a doubt says otherwise, by our optimiser, in which a learned potential only chooses the next point. Each energy is then a single point with a search for lower electronic states, magnetic ones included. The values in HSE06-D3(BJ), rev-vdW-DF2, RPBE and ωB97M-V are such single points on r²SCAN+rVV10's structures, and not those methods' own minima or saddles. RPBE has no dispersion term, so can put a state that dispersion binds, as it does a large adsorbed molecule, far too high.", "search": "Each changed surface was searched with the potential PET-MAD-S 1.6, learned from r²SCAN without spin, with D3(BJ) added, in 480 to 960 relaxations from random starts, short hot dynamics, ligands placed anew, hops of anions and hops of protons. Only forms in which every ligand is whole and bonded to the reacting atom, and no other metal atom has moved by over 1.6 Å, were counted. Those counts include a deeper search, from new starts and with more moves of anions, for the surface with 2 Cl on its Zn atom and 2 H on its O atoms, the surface with 2 Cl and 1 TMEDA on its Zn atom and 2 H on its O atoms and the surface without its Zn atom and with 2 H in its place. Some of its starts had the Cl and OH where other ligands' searches had put them. The vacancy was also searched without the limit on moves, which gained 0.1 eV at most. More starts were then made from these states' forms and their relatives' (with other ligands, or more or fewer, on this slab or a like one), and most were first relaxed and ranked with a second learned potential. Such a start led DFT to the given form of [the surface with 2 Cl and 1 TMEDA on its Zn atom and 2 H on its O atoms]. This record's counts and times leave out that ranking, and the starts that weren't kept. Molecules' shapes and spins were searched with the learned potential OrbMol-v2. DFT relaxed the lowest one or few of each, and its own lowest is given. A lower form may exist.", "crystal": "The bulk crystal is ZnO in the space group P6_3mc, relaxed in r²SCAN+rVV10, with a 7×7×4 mesh of k-points."}, "known_errors": ["This sort of step hasn't been checked against measurements on surfaces.", "A search with twice the effort and another seed led DFT to a form of one of the changed surfaces over 0.1 eV lower in 11 of 46 repeated cases (by up to 1.33 eV). Those repeats were made without any deeper search. On halides, slabs with 1.5 to 2.1 times the atoms changed 12 cases' energies by 0.076 eV on average (2.1% of their mean size), and by at most 0.22. VASP, on the same structures and where it found the same total moments, changed 26 cases' energies by 0.035 eV on average (1.3% of their mean size), and by at most 0.18. A finer k-mesh changed 24 cases' energies by 0.007 eV on average (0.2% of their mean size), and by at most 0.08.", "With two or more ligands on the atom, one search alone can miss a far lower form. ", "Molecules and crystals passed our check of the changes between like cases, against measured or tabulated enthalpies, which include the vibrations that these energies lack. r²SCAN+rVV10's mean errors, with their shares of the enthalpies' mean size, were 0.17 eV (5%) for 19 sublimations of halides, 0.10 eV (9%) for 13 gaseous dimers and adducts, 0.31 eV (33%) for 9 gas reactions that each exchange two to four F for Cl (half of it from InF₃ alone) and 0.33 eV (35%) for 4 reactions that form gaseous acetylacetonates. In the first two groups its values mostly lie above the enthalpies. On r²SCAN+rVV10's structures the four shares were 4, 8, 50 and 52% in HSE06-D3(BJ); 11, 10, 39 and 46% in rev-vdW-DF2; 43, 42, 41 and 53% in RPBE; 4, 5, 35 and 24% in ωB97M-V.", "Energies are electronic ones, extrapolated to no smearing, with no zero-point, thermal or entropy terms and no spin–orbit coupling. They hold for this slab and coverage, and the slab's size wasn't varied for this case.", "These are differences between minima. No barrier was calculated, nor any decomposition of the ligands, and each gas is the one written molecule, though some would condense or form larger ones."], "values": [{"quantity": "energy to take up the last ligand", "definition": "[the surface with 2 Cl on its Zn atom and 2 H on its O atoms] + TMEDA → [the surface with 2 Cl and 1 TMEDA on its Zn atom and 2 H on its O atoms]", "eV": {"r²SCAN+rVV10": -2.15, "HSE06-D3(BJ)": -2.08, "rev-vdW-DF2": -1.91, "RPBE": -0.35, "ωB97M-V": -2.23}, "agreement": "The 4 methods with dispersion agree on the sign, and span 0.32 eV, or 15% of r²SCAN+rVV10's value. RPBE, without dispersion, has the same sign as r²SCAN+rVV10."}, {"quantity": "energy for the atom to leave with its ligands", "definition": "[the surface with 2 Cl and 1 TMEDA on its Zn atom and 2 H on its O atoms] → [the surface without its Zn atom and with 2 H in its place] + ZnCl₂(TMEDA)", "eV": {"r²SCAN+rVV10": 3.29, "HSE06-D3(BJ)": 3.33, "rev-vdW-DF2": 2.77, "RPBE": 0.79, "ωB97M-V": 3.37}, "agreement": "The 4 methods with dispersion agree on the sign, and span 0.60 eV, or 18% of r²SCAN+rVV10's value. RPBE, without dispersion, has the same sign as r²SCAN+rVV10."}, {"quantity": "energy of the whole removal from this site", "definition": "[the starting surface] + 2 HCl + TMEDA → [the surface without its Zn atom and with 2 H in its place] + ZnCl₂(TMEDA)", "eV": {"r²SCAN+rVV10": -3.09, "HSE06-D3(BJ)": -3.02, "rev-vdW-DF2": -2.91, "RPBE": -2.63, "ωB97M-V": -3.17}, "agreement": "The 4 methods with dispersion agree on the sign, and span 0.26 eV, or 8% of r²SCAN+rVV10's value. RPBE, without dispersion, has the same sign as r²SCAN+rVV10."}, {"quantity": "energy of the whole removal from the bulk crystal", "definition": "[one Zn atom's share of the bulk crystal] + 2 HCl + TMEDA → ZnCl₂(TMEDA) + H₂O", "eV": {"r²SCAN+rVV10": -1.85, "HSE06-D3(BJ)": -1.86, "rev-vdW-DF2": -1.81, "RPBE": -1.87, "ωB97M-V": -1.91}, "agreement": "The 4 methods with dispersion agree on the sign, and span 0.10 eV, or 5% of r²SCAN+rVV10's value. RPBE, without dispersion, has the same sign as r²SCAN+rVV10."}], "notes": ["With 2 Cl, a ligand is mainly bonded to a neighbouring Zn atom.", "In the search for the surface with 2 Cl and 1 TMEDA on its Zn atom and 2 H on its O atoms, the learned potential met a form 0.80 eV below the given one, in which a ligand was no longer bonded to the reacting atom, and which DFT didn't calculate. That form was passed over, so the state may be metastable.", "With 2 Cl and 1 TMEDA, the Zn atom has moved 4.0 Å from its site, and is already partly removed."], "states": {"about": "All of these are r²SCAN+rVV10's, unless a key names another method. An atom's number is its place in the cell, and a bonded neighbour is any atom within about 1.3 times the sum of the covalent radii. A slab's gap and edges are those of the whole thin slab at its k-points, surface states and underside included, so they aren't the material's own. Where a molecule has no bound empty level, its LUMO is a state of its box. The dipole is the whole cell's, and is positive where its positive end is on top. Numbers differ from state to state. Positions are those of the reacting atom, its ligands and their bonded neighbours, or of the atoms around a vacancy, with the vacuum along +z.", "each": [{"state": "the starting surface", "formula": "Zn₆₄O₆₄", "bonded_neighbours_Å": {"Zn115": "O123 1.84, O107 1.91, O110 1.91"}, "bonds_that_tie_it_to_the_surface_Å": {"Zn115": [1.84, 1.91, 1.91]}, "bader_charges_e": {"Zn115": 1.25}, "gap_eV": {"r²SCAN+rVV10": 1.26, "HSE06-D3(BJ)": 2.55}, "band_edges_from_the_vacuum_eV": {"r²SCAN+rVV10": {"highest_filled": -5.91, "lowest_empty": -4.65}, "HSE06-D3(BJ)": {"highest_filled": -6.72, "lowest_empty": -4.17}}, "dipole_e_Å": -0.02, "positions_Å": "O107 -3.77 9.94 14.35; O110 -5.47 7.20 14.35; Zn115 -3.92 8.13 14.97; O123 -2.39 7.18 15.32"}, {"state": "the surface with 2 Cl on its Zn atom and 2 H on its O atoms", "formula": "Zn₆₄H₂O₆₄Cl₂", "other_starts_relaxed_by_dft_lie_higher_by_eV": [0.0, 0.19, 0.19], "bonded_neighbours_Å": {"Zn115": "O110 1.98, O107 2.01, O123 2.13, Cl131 2.35, Cl129 2.73", "H130": "O123 0.97", "H132": "O126 0.97"}, "bonds_that_tie_it_to_the_surface_Å": {"Zn115": [1.98, 2.01, 2.13]}, "ligands'_bonds_to_metal_atoms_Å": ["Cl: Cl129–Zn115 2.73, Cl129–Zn118 2.23", "Cl: Cl131–Zn115 2.35, Cl131–Zn116 2.36"], "rise_from_its_starting_place_Å": 0.56, "bader_charges_e": {"Zn115": 1.3, "Cl129": -0.65, "Cl131": -0.62, "sum over the ligands": -1.27}, "gap_eV": {"r²SCAN+rVV10": 1.3, "HSE06-D3(BJ)": 2.59}, "dipole_e_Å": -0.31}, {"state": "the surface with 2 Cl and 1 TMEDA on its Zn atom and 2 H on its O atoms", "formula": "Zn₆₄C₆H₁₈N₂O₆₄Cl₂", "other_starts_relaxed_by_dft_lie_higher_by_eV": [0.17, 0.2, 0.28, 0.48, 0.49, 1.11, 1.22, 1.25], "bonded_neighbours_Å": {"Zn115": "O127 2.04, O128 2.16, N133 2.16, Cl132 2.42, Cl131 2.42", "H129": "O123 0.96", "H130": "O110 0.98"}, "bonds_that_tie_it_to_the_surface_Å": {"Zn115": [2.04, 2.16]}, "ligands'_bonds_to_metal_atoms_Å": ["Cl: Cl131–Zn115 2.42, Cl131–Zn119 2.36", "Cl: Cl132–Zn115 2.42, Cl132–Zn118 2.29", "TMEDA: N133–Zn115 2.16, N138–Zn120 2.19"], "rise_from_its_starting_place_Å": 1.83, "bader_charges_e": {"Zn115": 1.25, "Cl131": -0.66, "Cl132": -0.65, "N133": -1.04, "N138": -1.04, "sum over the ligands": -1.1}, "gap_eV": {"r²SCAN+rVV10": 1.32, "HSE06-D3(BJ)": 2.62}, "band_edges_from_the_vacuum_eV": {"r²SCAN+rVV10": {"highest_filled": -4.78, "lowest_empty": -3.46}, "HSE06-D3(BJ)": {"highest_filled": -5.65, "lowest_empty": -3.03}}, "dipole_e_Å": 0.83, "positions_Å": "O110 -5.40 7.27 14.31; Zn115 -7.52 8.21 16.80; Zn118 -5.72 5.48 15.34; Zn119 -10.10 8.24 15.25; Zn120 -8.50 11.02 15.45; O123 -2.05 6.97 15.39; O127 -8.38 7.30 15.18; O128 -6.96 9.79 15.43; H129 -2.59 7.33 16.10; H130 -4.73 7.92 14.61; Cl131 -9.80 8.36 17.59; Cl132 -6.50 6.10 17.40; N133 -6.28 9.26 18.23; C134 -6.47 8.72 19.59; C135 -4.88 9.04 17.82; C136 -6.53 10.72 18.22; C137 -7.98 11.07 18.52; N138 -8.66 11.86 17.46; C139 -8.09 13.22 17.47; C140 -10.09 11.96 17.86; H141 -6.25 7.66 19.59; H142 -7.51 8.85 19.90; H143 -5.81 9.24 20.29; H144 -4.74 9.38 16.80; H145 -4.21 9.59 18.49; H146 -4.65 7.97 17.89; H147 -5.85 11.17 18.96; H148 -6.23 11.09 17.24; H149 -8.06 11.64 19.46; H150 -8.56 10.16 18.65; H151 -8.62 13.87 16.76; H152 -7.02 13.18 17.23; H153 -8.19 13.66 18.47; H154 -10.62 12.57 17.13; H155 -10.15 12.41 18.86; H156 -10.52 10.97 17.88"}, {"state": "TMEDA", "formula": "C₆H₁₆N₂", "bader_charges_e": {"N6": -1.03}}, {"state": "the surface without its Zn atom and with 2 H in its place", "formula": "Zn₆₃H₂O₆₄", "other_starts_relaxed_by_dft_lie_higher_by_eV": [0.09, 0.2], "bonded_neighbours_Å": {"H128": "O122 0.96", "H129": "O110 0.98", "O107": "Zn115 1.88, Zn104 1.93, Zn83 1.93", "O110": "H129 0.98, Zn117 1.96, Zn103 2.04, Zn86 2.06", "O122": "H128 0.96, Zn102 1.93, Zn99 1.94"}, "gap_eV": {"r²SCAN+rVV10": 1.29, "HSE06-D3(BJ)": 2.58}, "dipole_e_Å": 0.09, "positions_Å": "O107 -3.80 9.80 14.37; O110 -5.43 7.28 14.33; O122 -2.07 6.98 15.39; H128 -2.56 7.30 16.15; H129 -4.73 7.89 14.66"}, {"state": "ZnCl₂(TMEDA)", "formula": "ZnC₆H₁₆N₂Cl₂", "bonded_neighbours_Å": {"Zn1": "N9 2.15, N4 2.15, Cl3 2.17, Cl2 2.17"}, "bader_charges_e": {"Zn1": 1.15, "Cl2": -0.68, "Cl3": -0.68, "N4": -1.06, "N9": -1.06}, "homo_lumo_gap_eV": {"r²SCAN+rVV10": 5.85, "HSE06-D3(BJ)": 6.24}, "positions_Å": "Zn1 9.53 8.16 8.12; Cl2 10.51 8.76 6.28; Cl3 8.56 6.31 8.73; N4 8.22 9.77 8.72; C5 6.82 9.32 8.81; C6 8.31 10.90 7.78; C7 8.73 10.14 10.05; C8 10.25 10.13 10.08; N9 10.79 8.79 9.75; C10 12.19 8.90 9.33; C11 10.68 7.88 10.89; H12 6.47 9.05 7.82; H13 6.77 8.44 9.45; H14 6.19 10.12 9.21; H15 7.69 11.73 8.12; H16 9.34 11.23 7.68; H17 7.98 10.57 6.80; H18 8.36 11.13 10.35; H19 8.34 9.41 10.76; H20 10.65 10.83 9.34; H21 10.61 10.46 11.06; H22 12.57 7.90 9.09; H23 12.81 9.32 10.13; H24 12.26 9.51 8.44; H25 9.65 7.77 11.20; H26 11.29 8.25 11.73; H27 11.03 6.89 10.60"}, {"state": "HCl", "formula": "HCl", "bonded_neighbours_Å": {"H1": "Cl2 1.28"}, "bader_charges_e": {"H1": 0.29, "Cl2": -0.29}}, {"state": "H₂O", "formula": "H₂O", "bonded_neighbours_Å": {"H1": "O2 0.96"}, "bader_charges_e": {"H1": 0.57, "O2": -1.14}}]}, "run_times": ["r²SCAN+rVV10 relaxation in our DFT code, with the learned potential PET-MAD choosing the steps, 21 runs (128 to 156 atoms): 30 to 300 s each on 16 vCPUs (AMD EPYC, AMD EPYC 9755, Intel Xeon, Intel Xeon 6975P-C).", "r²SCAN+rVV10 single point in our DFT code, with a search for lower electronic states, 21 runs (128 to 156 atoms): 63 to 230 s each on 16 vCPUs (AMD EPYC, AMD EPYC 9755, Intel Xeon, Intel Xeon 6975P-C).", "search for low forms with the learned potential PET-MAD and D3(BJ), 17 runs (129 to 156 atoms): 736 to 4,047 s each on 16 vCPUs (AMD EPYC).", "search for low forms with the learned potential PET-MAD and D3(BJ), 3 runs (128 to 129 atoms): 1,437 to 2,413 s each on 32 vCPUs (AMD EPYC).", "rev-vdW-DF2 single point in our DFT code, with a search for lower electronic states, 5 runs (128 to 156 atoms): 40 to 187 s each on 16 vCPUs (AMD EPYC, AMD EPYC 9755).", "RPBE single point in our DFT code, with a search for lower electronic states, 5 runs (128 to 156 atoms): 31 to 86 s each on 16 vCPUs (AMD EPYC, Intel Xeon 6975P-C).", "HSE06-D3(BJ) single point in our DFT code, with a search for lower electronic states, 3 runs (128 to 132 atoms): 13 to 17 s each on one H200.", "ωB97M-V single point in our DFT code, with a search for lower electronic states, 2 runs (128 to 156 atoms): 30 to 40 s each on one H100.", "ωB97M-V single point in our DFT code, with a search for lower electronic states, 3 runs (129 to 132 atoms): 30 to 36 s each on one H200.", "HSE06-D3(BJ) single point in our DFT code, with a search for lower electronic states, 2 runs (129 to 156 atoms): 19 to 26 s each on one H100.", "search for a molecule's low forms with the learned potential OrbMol-v2, 4 runs (2 to 27 atoms): 8 to 83 s each on 8 vCPUs (AMD EPYC).", "r²SCAN+rVV10 relaxation of a molecule in our DFT code, with the learned potential OrbMol-v2 choosing the steps, 4 runs (2 to 27 atoms): 13 to 79 s each on 16 vCPUs (AMD EPYC).", "r²SCAN+rVV10 single point of a molecule in our DFT code, with a search for lower electronic states, 3 runs (2 to 24 atoms): 32 to 62 s each on 8 vCPUs (AMD EPYC).", "rev-vdW-DF2 single point of a molecule in our DFT code, with a search for lower electronic states, 3 runs (2 to 24 atoms): 18 to 32 s each on 8 vCPUs (AMD EPYC).", "RPBE single point of a molecule in our DFT code, with a search for lower electronic states, 3 runs (2 to 24 atoms): 9 to 18 s each on 8 vCPUs (AMD EPYC).", "HSE06-D3(BJ) single point of a molecule in our DFT code, with a search for lower electronic states, 2 runs (24 to 27 atoms): 14 s each on one H200.", "ωB97M-V single point of a molecule in our DFT code, with a search for lower electronic states, 2 runs (24 to 27 atoms): 19 to 26 s each on one H200.", "r²SCAN+rVV10 single point of a molecule in our DFT code, with a search for lower electronic states (27 atoms): 88 s on 16 vCPUs (AMD EPYC).", "rev-vdW-DF2 single point of a molecule in our DFT code, with a search for lower electronic states (27 atoms): 41 s on 16 vCPUs (Intel Xeon).", "RPBE single point of a molecule in our DFT code, with a search for lower electronic states (27 atoms): 15 s on 16 vCPUs (AMD EPYC).", "HSE06-D3(BJ) single point of a molecule in our DFT code, with a search for lower electronic states, 2 runs (2 to 3 atoms): 17 to 20 s each on 8 vCPUs (AMD EPYC).", "ωB97M-V single point of a molecule in our DFT code, with a search for lower electronic states, 2 runs (2 to 3 atoms): 60 to 66 s each on 8 vCPUs (AMD EPYC).", "r²SCAN+rVV10 single point of the bulk crystal in our DFT code, with a search for lower electronic states (4 atoms): 4 s on 16 vCPUs (AMD EPYC).", "rev-vdW-DF2 single point of the bulk crystal in our DFT code, with a search for lower electronic states (4 atoms): 4 s on 16 vCPUs (AMD EPYC).", "RPBE single point of the bulk crystal in our DFT code, with a search for lower electronic states (4 atoms): 4 s on 16 vCPUs (AMD EPYC).", "HSE06-D3(BJ) single point of the bulk crystal in our DFT code, with a search for lower electronic states (4 atoms): 14 s on one H200.", "ωB97M-V single point of the bulk crystal in our DFT code, with a search for lower electronic states (4 atoms): 14 s on one H100."]}